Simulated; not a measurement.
{"formula": "La2MgAu4Al3", "space_group": "P-4m2", "property": "Mössbauer parameters", "of": {"nucleus": "197Au"}, "method": {"name": "r²SCAN", "program": "dft", "known_error": "Those of linear gold(I) were 11 to 38% too small, and those of square-planar gold(III) up to 1.9 mm/s off, most of all where the measured one is near zero."}, "notes": ["Spin–orbit coupling is left out, which can move the gradients at and beside Au. In our tests it moved some heavy elements' by next to nothing, and Bi's in Bi₂Se₃ by over half.", "Where the asymmetry is near 1, the signs and Vzz's axis say little.", "The line was fitted to shifts from −1.47 to +2.45 mm/s, so one outside that range may be further off."], "values": {"sites": {"Au1": {"isomer_shift_mm_per_s": null, "quadrupole_splitting_mm_per_s": -1.08, "Vzz_1e21_V_per_m2": -10.2, "asymmetry": 0, "Vzz_axis": "along c"}, "Au2": {"isomer_shift_mm_per_s": null, "quadrupole_splitting_mm_per_s": -1.05, "Vzz_1e21_V_per_m2": -9.89, "asymmetry": 0, "Vzz_axis": "along c"}, "Au3": {"isomer_shift_mm_per_s": null, "quadrupole_splitting_mm_per_s": 1.89, "Vzz_1e21_V_per_m2": 15.6, "asymmetry": 0.98}}}, "structure": {"cell": {"a": 4.51, "c": 10.494}, "sites": [["La", "2g", 0, 0.5, 0.2574], ["Mg", "1a", 0, 0, 0], ["Au", "1c", 0.5, 0.5, 0.5], ["Au", "1d", 0, 0, 0.5], ["Au", "2g", 0, 0.5, 0.8652], ["Al", "1b", 0.5, 0.5, 0], ["Al", "2g", 0, 0.5, 0.6255]], "relaxed_in": "r²SCAN", "starting_structure": "a calculated one from the Alexandria database"}, "ground_state": {"method": "r²SCAN", "program": "dft", "energy_above_hull_meV_per_atom": 16, "magnetic_order": "none"}, "notes_on_the_results": {"notes": ["The parameters are for atoms at rest. Velocities are for the γ ray of 77.3 keV. The splitting has the sign of eQVzz, for the ground level's tabulated quadrupole moment Q of +547 mb (Stone, IAEA, INDC(NDS)-0833, 2021). A site's number counts its element's sites in the structure's order.", "At Au1 the isomer shift comes out as +4.44 mm/s.", "At Au2 the isomer shift comes out as +4.40 mm/s.", "At Au3 the isomer shift comes out as +5.55 mm/s.", "At Au3 the asymmetry is so near 1 that the quadrupole splitting and Vzz have no sign.", "By Löwdin's projections in the DFT code, Au1's d orbitals hold 9.59 electrons, and dxy + dx²−y² − (dxz + dyz)/2 − dz² is +0.02, with z along the axis of Vzz; Au2's d orbitals hold 9.59 electrons, and dxy + dx²−y² − (dxz + dyz)/2 − dz² is +0.02, with z along the axis of Vzz; Au3's d orbitals hold 9.62 electrons, and dxy + dx²−y² − (dxz + dyz)/2 − dz² is −0.05, with z along the axis of Vzz. These counts move charge from anions to cations, so they compare only between sites with like neighbours, and to about 0.03 electron. A positive imbalance makes Vzz more positive, but uneven p orbitals, which aren't counted, often outweigh it.", "The isomer shift is against a source in Pt, from the density at the nucleus by a straight line that is fitted to the measured shifts of 12 sites. It misses those by nearly a fifth of their range, so the shift isn't given as a value."]}, "run_times": {"this_property": ["r²SCAN single point with electric field gradients (10 atoms, 1,960 k-points): 77 s on 4 vCPUs (Intel Xeon).", "r²SCAN single point with electric field gradients on a coarser k-mesh as a check (10 atoms, 864 k-points): 87 s on 4 vCPUs (Intel Xeon).", "r²SCAN single point (10 atoms, 432 k-points): 35 s on 4 vCPUs (AMD EPYC).", "Together these used 13 vCPU-minutes."]}}